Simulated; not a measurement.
{"formula": "Y2NiPtC", "space_group": "P4/mmm", "property": "optical response and colour of a metal", "method": {"name": "r²SCAN", "program": "dft", "known_error": "In our tests on 21 metals, its reflectance near 633 nm missed the measured one by 4 percentage points in the median, but by 19 to 28 in copper, TiN and AuAl₂, and in an earlier test by 38 in VN."}, "notes": ["The spectrum is that of independent particles, without local fields or spin–orbit coupling. The free electrons' damping isn't calculated, but taken as 0.1 eV. The transitions between bands are smeared by 0.1 eV, and their lifetimes, which would smooth peaks and dips, are left out.", "A reflectance is a flat surface's at normal incidence, and the colour is that of its mirror reflection in daylight. They and ε are means over polarisations. The film is free-standing and has that mean ε, and the sunlight is AM1.5G. The sphere is far smaller than the wavelength, and a value for a range is a mean over photon energy.", "The lowest plasmon is taken as the first energy at which ε₁ rises through zero with an ε₂ under 2, or under 5 if that zero is sharp. The strongest peak of energy loss can lie far higher."], "structure": {"cell": {"a": 4.954, "c": 3.597}, "sites": [["Y", "2e", 0, 0.5, 0.5], ["Ni", "1a", 0, 0, 0], ["Pt", "1c", 0.5, 0.5, 0], ["C", "1b", 0, 0, 0.5]], "relaxed_in": "r²SCAN", "starting_structure": "a calculated one from the Alexandria database"}, "values": {"unscreened_plasma_energy_of_free_electrons_eV": 4.18, "least_unscreened_plasma_energy_over_polarisations_eV": 3.58, "polarisation_of_plasmon_and_onset": "along c", "lowest_plasmon_eV": 7.36, "interband_onset_eV": null, "reflectance_percent": {"450 nm": 48, "550 nm": 51, "633 nm": 52, "650 nm": 51}, "permittivity_at_633_nm": {"ε1": 1.2, "ε2": 19}, "interband_ε2": {"0.5 eV": 36, "0.75 eV": 20, "1 eV": 16, "1.25 eV": 14, "1.5 eV": 18, "2 eV": 18, "3 eV": 8.9, "5 eV": 7.4}, "colour_CIELAB": {"L*": 77, "a*": -1, "b*": 4, "C*": 4}, "sunlight_absorbed_by_an_opaque_piece_percent": 46, "daylight_through_a_10_nm_film_percent": 28, "width_of_hyperbolic_range_eV": 0.0, "absorption_of_a_small_sphere_in_water_um2_per_um3": {"400 to 700 nm": 20, "700 to 1350 nm": 6.5}, "mean_interband_ε2_from_800_to_2500_nm": 18}, "ground_state": {"method": "r²SCAN", "program": "dft", "energy_above_hull_meV_per_atom": 82, "magnetic_order": "none"}, "notes_on_the_results": {"notes": ["The free electrons' plasma energy is 4.18 eV (3.6 across c and 5.2 along c). The plasmon is given for light polarised along c, where the crystal conducts best. That polarisation's ε₁ first rises through zero at 2.27 eV, but with an ε₂ of 15 that is too damped to count as a plasmon. The lowest zero that is sharp, or has little loss, is the plasmon at 7.36 eV. By axis, the lowest plasmons are: none under 8 eV (a zero at 0.93 eV is too damped) across c and 7.36 eV (a zero at 2.27 eV is too damped) along c.", "Up to 8 eV, the mean ε₂ of the transitions between bands has local peaks of 18 at 1.7 eV and 9.9 at 3.8 eV. For light polarised along c, the ε₂ of the transitions between bands is already over 1 at 0.3 eV, the lowest energy that is looked at, so no onset is given. A clear window, in which it stays under 1 just above the plasmon, is looked for only where the plasmon lies under 5 eV.", "At 633 nm, by axis, ε is 2.5 + 21i across c and −1.5 + 15i along c.", "Between 0.5 and 5 eV, a small sphere of it in water absorbs with its most prominent peak at 3.42 eV, where its cross-section for each volume is 38 μm² per μm³ and ε is −1.7 + 6.8i for the polarisation that absorbs most. By 5 eV that cross-section has risen further, to 59. The sphere's plasmon needs ε₁ near −3.5 and a small ε₂.", "From 4.07 eV to 5.71 eV, ε₁ is negative for one polarisation and positive for another, and that is the widest of several such stretches. But to count as hyperbolic it has to be larger in size than ε₂ in both, and no such range is 0.05 eV wide. Within that stretch it comes nearest at 4.44 eV, where ε is 1.3 + 5.8i across c and −1.5 + 6.6i along c."]}, "run_times": {"this_property": ["r²SCAN single point with independent-particle optics (5 atoms, 648 k-points, 324-point k-mesh for the optics, 80 bands, k·p interpolation between the k-points): 61 s on 4 vCPUs (Intel Xeon)."]}}